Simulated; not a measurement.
{"formula": "Sc3Ga4Al2", "space_group": "C2/m", "property": "electric field gradients and quadrupole couplings", "method": {"name": "r²SCAN", "program": "dft", "known_error": "In our tests on 74 crystals, 83 quadrupole couplings of various elements lay typically 10% from the measured ones, and within 25% four times in five, though small ones can be far off."}, "notes": ["The gradients are for atoms at rest. Vzz is the tensor's principal value of largest size. A coupling is the size of eQVzz/h, for the isotope's tabulated quadrupole moment Q (Stone, IAEA, INDC(NDS)-0833, 2021). A site's number counts its element's sites in the structure's order."], "caution": "Some of these results are doubtful; see the notes after them.", "structure": {"cell": {"a": 9.977, "b": 4.313, "c": 8.18, "beta": 115.31}, "sites": [["Sc", "2a", 0, 0, 0], ["Sc", "4i", 0.3365, 0, 0.3303], ["Ga", "4i", 0.0688, 0, 0.4032], ["Ga", "4i", 0.2945, 0, 0.9613], ["Al", "4i", 0.3865, 0, 0.7198]], "relaxed_in": "r²SCAN", "starting_structure": "a calculated one from the Alexandria database"}, "values": {"sites": {"Sc1": {"Vzz_1e21_V_per_m2": -2.37, "asymmetry": 0.21, "isotope": "45Sc", "quadrupole_coupling_size_MHz": 12.6, "highest_NQR_line_MHz": 2.69}, "Sc2": {"Vzz_1e21_V_per_m2": -2.26, "asymmetry": 0.05, "isotope": "45Sc", "quadrupole_coupling_size_MHz": 12.0, "highest_NQR_line_MHz": 2.58}, "Ga1": {"Vzz_1e21_V_per_m2": 3.84, "asymmetry": 0.72, "isotope": "69Ga", "quadrupole_coupling_size_MHz": 15.9, "highest_NQR_line_MHz": 8.59}, "Ga2": {"Vzz_1e21_V_per_m2": 3.27, "asymmetry": 0.48, "isotope": "69Ga", "quadrupole_coupling_size_MHz": 13.5, "highest_NQR_line_MHz": 7.01}, "Al": {"Vzz_1e21_V_per_m2": 2.09, "asymmetry": 0.12, "Vzz_axis": "at 86° to its shortest bond (to Ga)", "isotope": "27Al", "quadrupole_coupling_size_MHz": 7.4, "highest_NQR_line_MHz": 2.21}}}, "ground_state": {"method": "r²SCAN", "program": "dft", "energy_above_hull_meV_per_atom": 10, "magnetic_order": "none"}, "notes_on_the_results": {"notes": ["By Löwdin's projections, Al's p orbital along the axis of Vzz holds 0.72 electrons, and the two across it 0.78 each on average. These counts move charge from anions to cations, so they compare only between sites with like neighbours, and to about 0.03 electron. In our tests an imbalance of under 0.2 electron followed the gradient poorly.", "At Sc1, Sc2, Ga1 and Ga2, a coarser mesh of k-points may change the gradient by up to a quarter, or by 0.04 × 10²¹ V/m² where it is small."]}, "run_times": {"this_property": ["r²SCAN single point with electric field gradients, 2 runs (9 atoms): 16 s (1,344 k-points) and 32 s (2,800 k-points) on 16 vCPUs (AMD EPYC).", "r²SCAN single point (9 atoms, 576 k-points): 12 s on 16 vCPUs (AMD EPYC).", "Together these used 16 vCPU-minutes."]}}